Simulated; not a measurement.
{"formula": "EuSeO4", "space_group": "Cmcm", "property": "plasma frequency and Fermi velocity", "method": {"name": "r²SCAN", "program": "The DFT code and BoltzTraP2 26.3.1", "known_error": "In our tests on 28 metals, its plasma frequencies missed the measured ones by 13% in the median and were mostly too high, most of all in the magnets Fe and FeSn, at 1.7 and 2.6 times the measured."}, "notes": ["BoltzTraP2 interpolated the bands from 455 irreducible k-points. The sums over the Fermi surface are at 300 K, without spin–orbit coupling. The plasma frequency is Drude's, unscreened. All electrons are taken to have one mean free path λ, which isn't calculated. Correlations that make electrons heavier are left out.", "r²SCAN puts europium's filled 4f states too high, so the real crystal may be a semiconductor, with no Fermi surface.", "These are the figures of the magnetic order that is given, and can change much with that order.", "The remaining notes are on the crystal's structure and ground state.", "r²SCAN can make the volume of a compound of divalent Eu 5% too small.", "r²SCAN can choose the wrong magnetic order in a metal."], "caution": "Some of these results are doubtful; see the notes after them.", "structure": {"cell": {"a": 5.695, "b": 8.231, "c": 8.318}, "sites": [["Eu", "4a", 0, 0, 0], ["Se", "4c", 0, 0.3943, 0.25], ["O", "8f", 0, 0.2917, 0.0799], ["O", "8g", 0.2429, 0.5065, 0.25]], "relaxed_in": "r²SCAN", "starting_structure": "a calculated one from the Materials Project"}, "values": {"plasma_frequency_eV": 0.7, "rms_fermi_velocity_1e5_m_per_s": 1.19, "resistivity_times_mean_free_path_1e-16_ohm_m2": 242, "lowest_plasma_frequency_eV": 0.69, "highest_plasma_frequency_eV": 0.71, "resistivity_times_mean_free_path_along_best_axis_1e-16_ohm_m2": 239, "resistivity_times_mean_free_path_along_worst_axis_1e-16_ohm_m2": 245, "spin_polarisation_of_current_percent": 14}, "ground_state": {"method": "r²SCAN", "program": "dft", "energy_above_hull_meV_per_atom": 119, "magnetic_order": "ferromagnetic", "kind_of_order_is_decided_in_this_method": false}, "notes_on_the_results": {"notes": ["The plasma frequency is 0.71 eV along b, 0.69 along c and 0.69 along a, with a root mean square of 0.70.", "The resistivity times λ is 239 × 10⁻¹⁶ Ω m² along b, 242 along c and 245 along a, with a harmonic mean of 242.", "The mean plasma frequency is 0.53 eV for the majority spin and 0.46 eV for the minority spin, which add in squares. In these sums the two spins have 0.20 and 0.01 states per eV and atom, with root-mean-square velocities of 0.92 and 3.22 × 10⁵ m/s. With one relaxation time, the current's spin polarisation is 14%, in favour of the majority spin.", "In this method it has few carriers, whose number rests on a slight overlap of the bands, so these figures are only rough.", "The remaining notes are on the crystal's structure and ground state.", "Another structure of this formula, one built by analogy with a form of CaSeO₄, in space group I4_1/a, lies 63 meV per atom below the crystal.", "Going by its formulas, the lowest mixture of competing phases holds more trivalent Eu than the crystal does. r²SCAN binds that ion too weakly, and so puts the crystal too low against that mixture.", "The magnetic order is undecided, since the lowest states are too close to rank with confidence.", "r²SCAN puts europium's filled 4f states too high, which often closes a gap, and then makes its magnetic order unreliable. In that functional the crystal's electrons nearly fill whole bands, so the real one may well be a semiconductor."]}, "run_times": {"this_property": ["r²SCAN single point with band energies, 5 runs (12 atoms, 480 k-points, spin-polarised): from 16 s (bands at 186 k-points) to 1.7 min (bands at 320 k-points) on 16 vCPUs, summing to 4.6 min.", "BoltzTraP2, band interpolation and Boltzmann transport, 3 runs (12 atoms, 17 bands): from 5 s (78 irreducible k-points) to 6 s (455 irreducible k-points) on 4 vCPUs (Intel Xeon), summing to 16 s.", "Together these used 74 vCPU-minutes."]}}